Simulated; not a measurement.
{"formula": "Ti6PtSe2", "space_group": "P-62m", "property": "optical response and colour of a metal", "method": {"name": "r²SCAN", "program": "dft", "known_error": "In our tests on 21 metals, its reflectance near 633 nm missed the measured one by 4 percentage points in the median, but by 19 to 28 in copper, TiN and AuAl₂, and in an earlier test by 38 in VN."}, "notes": ["The spectrum is that of independent particles, without local fields or spin–orbit coupling. The free electrons' damping isn't calculated, but taken as 0.1 eV. The transitions between bands are smeared by 0.1 eV, and their lifetimes, which would smooth peaks and dips, are left out.", "A reflectance is a flat surface's at normal incidence, and the colour is that of its mirror reflection in daylight. They and ε are means over polarisations. The film is free-standing and has that mean ε, and the sunlight is AM1.5G. The sphere is far smaller than the wavelength, and a value for a range is a mean over photon energy. The dip is the lowest clear local minimum from 390 to 750 nm, and its place is only rough.", "The lowest plasmon is taken as the first energy at which ε₁ rises through zero with an ε₂ under 2, or under 5 if that zero is sharp. The strongest peak of energy loss can lie far higher. Over 8 eV ε₁ often grazes zero, so the plasmon can be many eV wide, and another zero could have counted. Its energy hasn't been tested against measurement."], "values": {"unscreened_plasma_energy_of_free_electrons_eV": 2.76, "least_unscreened_plasma_energy_over_polarisations_eV": 1.65, "polarisation_of_plasmon_and_onset": "along c", "lowest_plasmon_eV": 10.92, "interband_onset_eV": null, "reflectance_percent": {"450 nm": 53, "550 nm": 59, "633 nm": 63, "650 nm": 63}, "permittivity_at_633_nm": {"ε1": -5.2, "ε2": 27}, "dip_in_reflectance": {"wavelength_nm": 430, "reflectance_percent": 52}, "interband_ε2": {"0.5 eV": 81, "0.75 eV": 69, "1 eV": 36, "1.25 eV": 40, "1.5 eV": 36, "2 eV": 25, "3 eV": 17, "5 eV": 6.7}, "plasmonic_quality_−ε1/ε2_at_633_nm": 0.2, "colour_CIELAB": {"L*": 81, "a*": 2, "b*": 6, "C*": 6}, "sunlight_absorbed_by_an_opaque_piece_percent": 39, "daylight_through_a_10_nm_film_percent": 21, "width_of_hyperbolic_range_eV": 0.0, "absorption_of_a_small_sphere_in_water_um2_per_um3": {"400 to 700 nm": 13, "700 to 1350 nm": 3.7}, "mean_interband_ε2_from_800_to_2500_nm": 51}, "structure": {"cell": {"a": 6.977, "c": 3.479}, "sites": [["Ti", "3f", 0.4161, 0, 0], ["Ti", "3g", 0.7384, 0, 0.5], ["Pt", "1a", 0, 0, 0], ["Se", "2d", "1/3", "2/3", 0.5]], "relaxed_in": "r²SCAN", "starting_structure": "a calculated one from the Alexandria database"}, "ground_state": {"method": "r²SCAN", "program": "dft", "energy_above_hull_meV_per_atom": 82, "magnetic_order": "none"}, "notes_on_the_results": {"notes": ["The free electrons' plasma energy is 2.76 eV (1.7 across c and 4.2 along c). The plasmon is given for light polarised along c, where the crystal conducts best. That polarisation's ε₁ first rises through zero at 0.46 eV, but with an ε₂ of 69 that is too damped to count as a plasmon. The lowest zero that is sharp, or has little loss, is the plasmon at 10.92 eV.", "Up to 8 eV, the mean ε₂ of the transitions between bands has a local peak of 83 at 0.6 eV. For light polarised along c, the ε₂ of the transitions between bands is already over 1 at 0.3 eV, the lowest energy that is looked at, so no onset is given. A clear window, in which it stays under 1 just above the plasmon, is looked for only where the plasmon lies under 5 eV.", "At 633 nm, depending on the polarisation, it reflects 60% across c and 69% along c, a contrast of 9 points.", "The absorption of a small sphere of it in water has no strong, clear peak between 0.5 and 5 eV, but rises to 72 μm² per μm³ by 5 eV. The sphere's plasmon needs ε₁ near −3.5 and a small ε₂.", "From 1.19 eV to 1.88 eV, ε₁ is negative for one polarisation and positive for another, and that is the widest of several such stretches. But to count as hyperbolic it has to be larger in size than ε₂ in both, and no such range is 0.05 eV wide. Within that stretch it comes nearest at 1.38 eV, where ε is 9.8 + 40i across c and −11 + 45i along c."]}, "run_times": {"this_property": ["r²SCAN single point with independent-particle optics (9 atoms, 637 k-points, 142 bands, k·p interpolation between the k-points): 4.0 min on 4 vCPUs (Intel Xeon)."]}}